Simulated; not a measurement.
{"formula": "BiZrNbO6", "space_group": "P-31c", "property": "refractive index and optical absorption", "method": {"name": "r²SCAN by independent particles, moved to HSE06's gap, without excitons, local fields, phonons or spin–orbit coupling", "program": "dft", "known_error": "In our tests on 54 crystals with direct gaps over 1.2 eV, it missed the refractive index measured below the gap by 3% on average, while Abbe numbers were about a quarter too high, and absorption near the edge was often only half the measured."}, "notes": ["If p, d or f levels of Bi form a band edge, spin–orbit coupling mixes them, which can brighten a weak or forbidden transition, though not one that parity forbids, and can shrink the spread between polarisations.", "The onsets share the error of HSE06's gap. In our tests on 25 oxides of early transition metals to which it gave 2 to 4 eV, HSE06 missed the measured gap, mostly an edge of absorption, by 0.4 eV on average, and was usually too wide.", "The remaining notes are on the crystal's structure and ground state.", "With spin–orbit coupling a gap in r²SCAN is usually too narrow, so it needn't be nearer the real one than the gap without."], "caution": "Some of these results are doubtful; see the notes after them.", "structure": {"cell": {"a": 5.42, "c": 9.764}, "sites": [["Bi", "2b", 0, 0, 0], ["Zr", "2c", "1/3", "2/3", 0.25], ["Nb", "2d", "2/3", "1/3", 0.25], ["O", "12i", 0.0141, 0.3699, 0.6389]], "relaxed_in": "r²SCAN", "starting_structure": "a calculated one from the Alexandria database"}, "values": {"refractive_index_at_long_wavelengths": 2.29, "electronic_permittivity": 5.25, "refractive_index_at_589_nm": 2.38, "refractive_index_at_589_nm_by_polarisation": {"across c": 2.41, "along c": 2.33}, "birefringence_at_long_wavelengths": 0.077, "birefringence_at_589_nm": 0.074, "abbe_number": 18, "onset_of_direct_absorption_at_1_per_μm_eV": 3.58, "onset_above_band_gap_eV": 0.57, "onset_of_direct_absorption_at_10_per_μm_eV": 4.19, "direct_absorption_at_589_nm_per_μm": 0, "efficiency_of_an_ideal_solar_cell_0.5_μm_thick_by_direct_absorption_percent": 0.8}, "ground_state": {"method": "r²SCAN", "program": "dft", "energy_above_hull_meV_per_atom": 77, "magnetic_order": "none"}, "notes_on_the_results": {"notes": ["Every transition is moved up by 0.75 eV, which makes the least direct gap 3.50 eV, as in HSE06. The band gap in HSE06 is 3.00 eV, and without phonons nothing is absorbed between the two.", "The transition across r²SCAN's least direct gap, at Γ, is weak: its Kane energy 2|p|²/m is 0.90 eV, as a mean over polarisations (1.4 across c and 0.00 along c). That is summed over the 2 transitions within about 0.03 eV of the lowest. The first transition at that point whose mean Kane energy is 1 eV or more lies 1.88 eV higher.", "Some polarisation reaches 1 per μm at 3.54 eV, and at 3.89 eV all of them do, a spread of 0.35 eV. By axis, it is first reached at 3.54 eV across c and 3.89 eV along c.", "Up to 11 eV, the mean ε₂, smoothed, has peaks of 4.8 at 4.5 eV, 7.0 at 5.6 eV and 7.9 at 7.3 eV.", "Sunlight (AM1.5G) offers 1.8 mA/cm² above the band gap of 3.00 eV, of which a film 500 nm thick on a mirror, with no reflection at its front, absorbs 0.3 by direct transitions. With only the radiative loss of a perfect absorber with that gap, a film's efficiency would be 0.8%. With so indirect a gap a real film also absorbs with a phonon's help, as silicon does, and could be far more efficient.", "Spin–orbit coupling, which is left out, narrows the least direct gap by 0.63 eV, and may move the onsets by as much. A solar cell's efficiency could be far from this one.", "The remaining notes are on the crystal's structure and ground state.", "Without spin–orbit coupling, a wide gap in r²SCAN of an oxide of Bi is typically within about 10% of the measured edge of absorption."]}, "run_times": {"this_property": ["HSE06 single point (18 atoms, 48 k-points): 21 s on 16 vCPUs (AMD EPYC).", "r²SCAN single point with independent-particle optics, 2 runs (18 atoms, 75 k-points): 17 s (1 k-point for the optics, 49 empty bands) and 10 min (74 empty bands) on 4 vCPUs (AMD EPYC).", "Together these used 48 vCPU-minutes."]}}